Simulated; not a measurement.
{"formula": "Cu2MgI4", "space_group": "P-42m", "property": "relaxed structure and formation energy", "method": {"name": "r²SCAN+rVV10", "program": "our DFT code"}, "notes": ["A learned potential took the relaxation's first steps, and DFT finished it. No distortion of lower symmetry was looked for, except any that an order of spins or orbitals brings, so the crystal may be unstable against one.", "The values with spin–orbit coupling rest on a further run, with no atom moved. All the others leave it out. In our tests on six compounds, our DFT code and VASP differed by 0.01 eV per atom on average in the coupling's effect on the formation energy.", "The hull is built from a list of measured and predicted phases of these elements, in the same method. Most of those were relaxed by a learned potential and then loosely by DFT, which in a few left the potential's cell as it was.", "In our tests the cohesive energies of 22 transition metals missed by 0.4 eV per atom on average, and a compound carries its elements' errors in proportion.", "The formation energy is relative to fcc Cu, hcp Mg and solid I₂.", "Our list of phases has no other structure of this formula, so none was compared.", "r²SCAN binds monovalent Cu in halides too weakly against divalent Cu and the metal, by 0.3 to 0.5 eV for each Cu atom in our tests against measurement. So it makes the real CuCl, CuBr and CuI unstable, and halides with less Cu too stable.", "r²SCAN+rVV10 puts Cu's and Ag's filled d levels too high, so such a compound's gap is typically 1 to 2 eV too narrow, and can close.", "With spin–orbit coupling a gap in r²SCAN+rVV10 is usually too narrow, so it needn't be nearer the real one than the gap without."], "values": {"formation_energy_eV_per_atom": -0.579, "energy_above_hull_meV_per_atom": 56, "cohesive_energy_eV_per_atom": 2.85, "band_gap_eV": 2.42, "gap_is_direct": true, "least_direct_gap_eV": 2.42, "density_g_per_cm3": 4.93, "volume_Å3_per_atom": 31.7, "magnetic_order": "none", "formation_energy_with_spin_orbit_eV_per_atom": -0.562, "band_gap_with_spin_orbit_eV": 2.29, "least_direct_gap_with_spin_orbit_eV": 2.29, "dimensions_of_bonding": 3, "is_polar": false, "nearest_neighbours_Å": {"Cu–I": 2.61, "Mg–I": 2.73}, "neighbours": {"Cu": "4 I at 2.61 Å [CuI₄ tetrahedron, angles 104 to 113°]", "Mg": "4 I at 2.73 Å [MgI₄ tetrahedron]", "I": "2 Cu at 2.61 Å and 1 Mg at 2.73 Å"}, "lowest_mixture_of_other_formulas": [{"formula": "Cu4I5", "space_group": "I-4", "share_of_atoms": 0.514, "formation_energy_eV_per_atom": -0.215, "structure_is_from": "OQMD"}, {"formula": "MgI2", "space_group": "P-3m1", "share_of_atoms": 0.429, "formation_energy_eV_per_atom": -1.223, "structure_is_from": "the Materials Project"}, {"formula": "Cu", "share_of_atoms": 0.057}], "energy_above_that_mixture_meV_per_atom": 56}, "structure": {"cell": {"a": 6.065, "c": 6.031}, "sites": [["Cu", "2e", 0.5, 0, 0], ["Mg", "1b", 0.5, 0.5, 0.5], ["I", "4n", 0.2364, 0.2364, 0.2457]], "relaxed_in": "r²SCAN+rVV10", "before_relaxation": {"source": "a calculated one from the Alexandria database", "space_group": "P-42m", "cell": {"a": 6.175, "c": 6.155}, "sites": [["Cu", "2e", 0.5, 0, 0], ["Mg", "1b", 0.5, 0.5, 0.5], ["I", "4n", 0.2406, 0.2406, 0.2419]]}}, "notes_on_the_results": {"notes": ["Through its 4 I, Cu shares corners with 4 Cu (Cu–I–Cu 111°) and 4 Mg. Through its 4 I, Mg shares corners with 8 Cu.", "No moments survive from a start with parallel spins.", "The band gap is direct, at Γ."], "on_the_method": {"known_error": "On compounds with a large volume per atom in our tests, it missed measured formation enthalpies by 0.06 eV per atom and volumes by 1.7% on average. Its competing phases and elements may have used any of our builds. Put on one zero, their energies agreed within 0.13 meV per atom in nine of ten, but about one magnetic run in fifty ended in another state."}}, "run_times": {"relaxation_and_ground_state": ["The learned potential PET-MAD, first guess at the structure, which DFT may not use (7 atoms): 7 s on 4 vCPUs (AMD EPYC).", "Our DFT code, r²SCAN+rVV10 single point, 3 runs (7 atoms): from 14 s (36 k-points) to 23 s (180 k-points) on 4 vCPUs (Intel Xeon), summing to 53 s.", "Our DFT code, r²SCAN+rVV10 relaxation (7 atoms, 48 k-points, 6 steps): 19 s on 4 vCPUs (Intel Xeon).", "Our DFT code, r²SCAN+rVV10 single point with band energies, 2 runs (7 atoms, 48 k-points): 12 s (bands at 3 k-points) and 30 s (bands at 54 k-points) on 4 vCPUs (Intel Xeon).", "Our DFT code, r²SCAN+rVV10+SOC single point with band energies (7 atoms, 36 k-points, bands at 10 k-points): 27 s on 4 vCPUs (Intel Xeon).", "Our DFT code, r²SCAN+rVV10+SOC single point with band energies (7 atoms, 36 k-points, with a search for the band edges over many further k-points): 19 s on 16 vCPUs (Intel Xeon).", "Together these used 15 vCPU-minutes."]}}